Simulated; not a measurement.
{"formula": "VMnP2", "space_group": "Pmc2_1", "property": "Bader charges", "method": {"name": "r²SCAN, with Bader's analysis of the density", "program": "our DFT code", "known_error": "In our tests on over 100 crystals, our DFT code's and VASP's mean charges of an element differed by 0.01 e in the median, and by about 0.3 e at most, in perchlorates, where our DFT code's match a calculation with all the electrons."}, "notes": ["Sites are numbered by element in the order of the structure's list, and are given only where an element's atoms differ by 0.05 e or more.", "A Bader charge is not an oxidation state: in a salt it's usually smaller, and in an alloy it also counts how the atoms share the space.", "Our own script averages the atoms' charges, and gives any maximum of the density on a bond between two like atoms of a non-metal or metalloid to those atoms.", "Electrons between the atoms, as in an electride, count as an atom's unless the density has a maximum there.", "The remaining notes are on the crystal's structure and ground state.", "r²SCAN can give a metal moments that are too large, or that the real one lacks, and can choose the wrong order."], "caution": "The crystal's structure or ground state is in some doubt; see the notes after the results.", "structure": {"cell": {"a": 3.326, "b": 5.979, "c": 5.575}, "sites": [["V", "2a", 0, 0.0351, 0], ["Mn", "2b", 0.5, 0.4621, 0.0074], ["P", "2a", 0, 0.3332, 0.2884], ["P", "2b", 0.5, 0.1744, 0.7208]], "relaxed_in": "r²SCAN", "starting_structure": "a calculated one from the Materials Project"}, "values": {"mean_charges_e": {"V": 1.21, "Mn": 0.86, "P": -1.03}, "charges_of_unlike_sites_e": {"P1": -0.97, "P2": -1.1}, "mean_basin_volumes_Å3": {"V": 9.5, "Mn": 9.9, "P": 18.0}}, "ground_state": {"method": "r²SCAN", "program": "our DFT code", "energy_above_hull_meV_per_atom": 20, "magnetic_order": "antiferromagnetic", "kind_of_order_is_decided_in_this_method": false}, "notes_on_the_results": {"notes": ["The remaining notes are on the crystal's structure and ground state.", "The magnetic order is undecided, since the lowest states are too close to rank with confidence.", "In its magnetic order, a distortion shifts atoms by up to 0.02 Å, which is averaged out in the structure that is given."]}, "run_times": {"this_property": ["Our DFT code, r²SCAN single point with Bader charges (16 atoms, 396 k-points, spin-polarised): 75 s on 16 vCPUs (AMD EPYC)."]}}